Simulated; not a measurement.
{"material": "amorphous Ge₃₁Se₆₃Te₆", "family": "infrared chalcogenide glasses", "design": {"base": "Se", "second": "Ge", "second_percent": 31, "third": "Te", "third_percent": 6, "fourth": null, "fourth_percent": 0}, "nominal_atomic_percent": {"Ge": 31.0, "Se": 63.0, "Te": 6.0}, "method": "One cell of this glass, which learned potentials quenched from the melt and DFT then relaxed. One cell's values scatter about the glass's. The melts were cooled under a load, which was chosen to bring six trial glasses near their measured densities. So fast a quench leaves more disorder than a real glass has, and the composition may really crystallise or unmix. VASP then calculated the cells in r²SCAN+rVV10 at one k-point, without spin. A cell counts as relaxed if no force is over 0.15 eV/Å. A learned potential proposes how the ions follow a strain or a field, and directions in which it slides are pinned. That can leave one cell's modulus a fifth too high. The moduli are Voigt's averages, an upper bound. Neighbours are counted within 0.4 Å of the sum of their covalent radii but not across four-membered rings, and their means are over the atoms. The mean bond length averages each kind of bond's median. The formation energy is from the elements' crystals and molecules, whose runs had their own cutoff and k-meshes, with no correction. The electrons' responses are plain r²SCAN's. The spectrum is of independent electrons on a finer mesh, with the empty bands raised by HSE06's shift. Tauc's line is fitted where α is 100,000 to 400,000 per cm. The index is at 1550 nm, from that spectrum alone. The index leaves out the defects' absorption, below the Tauc gap or under 0.25 eV in r²SCAN. A nearly gapless cell's index can be a fifth from the others'.", "check_against_measurements": {"summary": "Against measurements on chalcogenide films and glasses, this method's mean error, and its root-mean-square error in a change, were: density 3% low and 4% (32 cases, and 1 with no value); Young's modulus 14% low and 20% (32 cases); index 7% high and 11% (18 cases); dielectric constant κ 4% high and 24% (8 cases, and 2 with no value); Tauc gap 22% low and 29% (27 cases). Over amorphous materials of all sorts, they were 1% high and 2% for 50 bond lengths, and 1% high and 13% for 53 coordination numbers. Between like materials the Tauc gap did no better than predicting no change. There were too few cases to judge dielectric constant κ. No formation energy or thermal conductivity was compared.", "properties": {"density": {"bar": "met", "least_change_taken_as_resolved": "10%"}, "Young's modulus": {"bar": "missed, with an error in a change of 20%, against a bar of 13% and 44% for predicting no change", "least_change_taken_as_resolved": "22%"}, "refractive index": {"bar": "missed, with an error in a change of 11%, against a bar of 3.5% and 22% for predicting no change", "least_change_taken_as_resolved": "13%"}, "mean bond length": {"bar": "missed, with an error in a change of 2.7% among films, against a bar of 2% and 22% for predicting no change", "least_change_taken_as_resolved": "4%"}, "mean coordination number": {"bar": "missed, with an error in a change of 13% (15% among films), against a bar of 10% and 69% for predicting no change", "least_change_taken_as_resolved": "17%"}}, "failed": {"Tauc gap, between like materials": "an error in a change of 29%, against a bar of 9% and 24% for predicting no change"}}, "atoms_in_the_cell": {"Ge": 31, "Se": 63, "Te": 6}, "density_g_per_cm3": 4.266, "youngs_modulus_gpa": 16.704, "mean_coordination": 2.62, "mean_bond_length_angstrom": 2.398, "formation_energy_ev_per_atom": -0.18, "static_dielectric_constant": 9.85, "refractive_index": 2.617, "tauc_gap_ev": 1.507, "bulk_modulus_gpa": 12.809, "shear_modulus_gpa": 6.511, "electronic_dielectric_constant": 6.649, "hse06_gap_between_levels_at_gamma_ev": 1.171, "failures": [], "structure_from_the_learned_potential": {"cubic_cell_side_angstrom": 14.513, "positions_angstrom": {"Ge": [[4.921, 8.382, 7.636], [14.454, 13.49, 10.828], [11.661, 4.606, 8.029], [2.55, 5.266, 8.182], [1.757, 7.441, 1.038], [7.557, 11.131, 13.06], [12.747, 11.042, 8.569], [9.219, 10.772, 5.014], [4.885, 8.99, 0.009], [8.356, 7.782, 14.104], [5.076, 9.738, 10.946], [13.968, 10.253, 1.532], [3.825, 2.745, 12.088], [6.238, 0.741, 6.168], [11.478, 12.669, 5.719], [8.218, 14.441, 0.11], [7.983, 0.917, 3.075], [6.409, 8.76, 5.074], [0.874, 4.381, 2.9], [8.576, 2.435, 8.345], [9.032, 1.501, 11.265], [0.642, 12.739, 13.704], [4.676, 6.237, 10.462], [2.313, 1.703, 9.729], [9.089, 7.583, 3.346], [11.816, 7.567, 1.2], [14.173, 4.92, 6.354], [9.798, 4.693, 0.902], [2.799, 3.877, 0.745], [2.113, 12.613, 2.568], [3.758, 13.797, 5.384]], "Se": [[4.296, 0.871, 10.725], [3.457, 9.343, 12.632], [11.002, 5.291, 10.203], [2.727, 12.689, 0.309], [2.685, 2.927, 7.7], [1.426, 14.089, 5.809], [10.034, 3.435, 6.765], [12.098, 0.474, 5.512], [9.318, 12.549, 13.709], [11.88, 3.557, 0.631], [4.092, 12.128, 3.756], [6.45, 7.81, 10.726], [8.93, 9.294, 12.373], [1.645, 6.203, 6.214], [4.916, 5.904, 8.014], [9.663, 11.861, 7.114], [0.243, 6.643, 2.709], [0.572, 3.053, 0.94], [11.869, 3.314, 12.827], [14.473, 0.306, 12.799], [2.709, 5.903, 13.987], [12.332, 6.378, 6.59], [13.759, 3.468, 8.18], [11.207, 1.143, 12.176], [6.244, 10.859, 0.506], [6.307, 11.757, 11.14], [6.159, 7.006, 14.362], [10.678, 5.838, 2.896], [8.947, 0.251, 9.218], [0.782, 10.86, 3.367], [6.865, 6.917, 3.639], [7.534, 3.192, 3.629], [10.021, 8.541, 5.3], [12.478, 9.133, 2.941], [8.255, 14.436, 5.211], [13.984, 3.42, 4.514], [10.893, 9.613, 9.093], [14.501, 9.57, 9.241], [13.158, 12.119, 0.326], [5.432, 4.486, 11.832], [7.274, 1.176, 12.825], [9.668, 5.956, 13.395], [12.281, 12.857, 10.059], [13.353, 11.346, 6.327], [0.355, 8.89, 14.281], [3.815, 10.001, 8.953], [3.528, 8.773, 1.948], [0.781, 0.095, 8.924], [9.853, 0.836, 1.598], [4.179, 2.2, 14.373], [10.577, 12.079, 3.609], [7.239, 8.587, 7.299], [1.586, 3.164, 11.45], [8.495, 3.654, 10.367], [4.624, 1.319, 4.534], [7.04, 10.848, 4.157], [9.483, 8.953, 1.387], [1.108, 11.614, 11.683], [6.432, 14.286, 1.666], [4.072, 8.625, 5.453], [5.1, 13.471, 7.291], [6.427, 2.714, 7.427], [3.254, 4.267, 3.035]], "Te": [[12.681, 8.92, 10.932], [13.299, 6.219, 10.89], [2.122, 6.675, 10.364], [12.916, 0.104, 3.148], [7.372, 3.889, 1.219], [1.219, 0.5, 3.427]]}}, "structure_relaxed_by_dft": {"cubic_cell_side_angstrom": 14.598, "positions_angstrom": {"Ge": [[4.81, 8.257, 7.669], [0.135, 13.839, 10.903], [11.873, 4.801, 7.747], [2.168, 5.18, 8.016], [1.758, 7.539, 0.777], [7.575, 11.124, 13.142], [12.703, 11.02, 9.4], [9.353, 10.729, 5.239], [4.889, 8.983, 14.512], [8.286, 7.652, 14.238], [5.186, 9.622, 10.912], [14.169, 10.406, 1.382], [4.209, 2.842, 11.884], [6.216, 0.88, 6.327], [11.389, 12.588, 6.561], [8.397, 14.515, 0.206], [8.129, 0.751, 3.268], [6.476, 8.715, 5.144], [0.928, 4.461, 2.523], [8.826, 2.481, 8.534], [9.223, 1.351, 11.436], [0.987, 12.945, 13.69], [4.383, 6.252, 10.813], [2.467, 1.825, 9.571], [9.155, 7.542, 3.379], [11.815, 7.72, 1.04], [14.308, 4.751, 5.825], [9.833, 4.672, 0.916], [2.893, 4.034, 0.364], [2.267, 12.682, 2.506], [3.651, 14.129, 5.345]], "Se": [[4.326, 0.815, 10.648], [3.53, 9.41, 12.618], [11.513, 6.141, 9.697], [3.005, 12.625, 0.254], [2.808, 2.884, 7.484], [1.285, 14.392, 5.456], [9.977, 3.697, 6.826], [11.773, 0.312, 6.859], [9.341, 12.525, 13.777], [11.865, 3.447, 0.65], [4.152, 12.31, 3.883], [6.449, 7.685, 10.615], [8.797, 9.152, 12.484], [1.787, 5.852, 5.718], [4.522, 5.926, 8.206], [9.402, 11.509, 7.504], [0.211, 6.73, 2.393], [0.65, 3.269, 0.48], [11.931, 3.152, 12.943], [0.284, 0.509, 12.923], [2.722, 6.094, 13.706], [12.522, 6.286, 5.984], [13.87, 3.476, 7.795], [11.331, 0.922, 12.538], [6.301, 10.789, 0.519], [6.401, 11.673, 11.154], [6.071, 6.909, 14.344], [10.828, 5.894, 2.807], [9.167, 0.232, 9.313], [0.904, 10.882, 3.25], [6.941, 6.857, 3.681], [7.839, 3.087, 3.777], [10.119, 8.451, 5.32], [12.449, 9.43, 2.671], [8.169, 14.401, 5.457], [14.099, 3.276, 3.963], [10.575, 10.046, 9.838], [14.076, 9.554, 10.716], [13.54, 12.337, 0.156], [5.885, 4.372, 11.36], [7.425, 1.175, 12.976], [9.646, 5.868, 13.472], [12.487, 13.106, 10.537], [13.278, 11.173, 7.128], [0.396, 9.069, 14.163], [3.768, 9.927, 9.011], [3.508, 8.781, 1.821], [0.686, 0.393, 8.936], [10.08, 0.507, 1.935], [4.337, 2.353, 14.219], [10.849, 12.323, 4.249], [7.161, 8.399, 7.4], [2.014, 3.534, 11.192], [9.248, 3.564, 10.595], [4.728, 1.515, 4.578], [7.212, 10.785, 4.23], [9.411, 8.913, 1.388], [1.639, 12.128, 11.544], [6.548, 14.4, 1.725], [4.12, 8.616, 5.423], [4.854, 13.793, 7.369], [6.589, 2.745, 7.747], [3.314, 4.47, 2.657]], "Te": [[11.826, 9.172, 11.993], [13.67, 5.654, 10.926], [0.802, 7.102, 9.452], [12.005, 0.725, 4.38], [7.458, 3.816, 1.409], [1.303, 0.425, 2.996]]}}, "run_times": ["melt and quench on a learned NEP in LAMMPS, and an anneal on PET-MAD-S 1.6, 6 runs (100 atoms): 1,146 to 5,193 s each on 4 vCPUs (AMD EPYC, Intel Xeon).", "r²SCAN+rVV10 relaxation in VASP, 6 runs (100 atoms): 609 to 1,666 s each on 16 vCPUs (AMD EPYC, Intel Xeon).", "r²SCAN response to a field in VASP, 4 runs (100 atoms): 1,063 to 2,547 s each on 16 vCPUs (AMD EPYC, Intel Xeon).", "r²SCAN+rVV10 force constants in VASP, 4 runs (100 atoms): 454 to 828 s each on 16 vCPUs (AMD EPYC, Intel Xeon).", "r²SCAN+rVV10 elastic constants in VASP, 6 runs (100 atoms): 857 to 1,342 s each on 16 vCPUs (AMD EPYC).", "HSE06 levels in VASP, 4 runs (100 atoms): 148 to 234 s each on 16 vCPUs (AMD EPYC, Intel Xeon).", "r²SCAN optical spectrum in VASP, 4 runs (100 atoms): 426 to 684 s each on 16 vCPUs (AMD EPYC, Intel Xeon)."]}